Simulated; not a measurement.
{"formula": "BiFeIrO6", "space_group": "P-31c", "property": "relaxed structure and formation energy", "method": {"name": "r²SCAN", "program": "The DFT code, and the DFT code for spin–orbit coupling, in r²SCAN's locally collinear form", "known_error": "On oxides and halides in our tests, it missed measured formation enthalpies by 0.07 eV per atom and volumes by 1% on average. Its competing phases and elements may have used any of our builds. Put on one zero, their energies agreed within 0.13 meV per atom in nine of ten, but about one magnetic run in fifty ended in another state."}, "notes": ["A learned potential took the relaxation's first steps, and DFT finished it. No distortion of lower symmetry was looked for, except any that an order of spins or orbitals brings, so the crystal may be unstable against one.", "The values with spin–orbit coupling rest on a further run, with no atom moved and the spins started along c. All the others leave it out. In our tests on four compounds of Pb, formation energies lay 0.12 eV per atom below measured enthalpies on average without the coupling, and 0.03 below with it.", "The hull is built from a list of measured and predicted phases of these elements, in the same method. Most of those were relaxed by a learned potential and then loosely by DFT, which in a few left the potential's cell as it was.", "In our tests the cohesive energies of 22 transition metals missed by 0.4 eV per atom on average, and a compound carries its elements' errors in proportion.", "Without spin–orbit coupling, which lowers free atoms of Tl, Pb, Bi and Po, the cohesive energy is too high.", "The states at the Fermi level are averaged over about 0.1 eV.", "Our list of phases has no other structure of this formula, so none was compared.", "Without a U, r²SCAN can turn an insulating oxide or halide with moments into a metal.", "The magnetic orders were compared without spin–orbit coupling, which is strong on Ir, and can change which is lowest.", "r²SCAN can give a metal moments that are too large, or that the real one lacks, and can choose the wrong order."], "caution": "Some of these results are doubtful; see the notes after them.", "structure": {"cell": {"a": 5.337, "c": 8.431}, "sites": [["Bi", "2c", "1/3", "2/3", 0.25], ["Fe", "2b", 0, 0, 0], ["Ir", "2d", "2/3", "1/3", 0.25], ["O", "12i", 0.0323, 0.3497, 0.6238]], "relaxed_in": "r²SCAN", "before_relaxation": {"source": "a calculated one from the Alexandria database", "space_group": "P-31c", "cell": {"a": 5.417, "c": 8.545}, "sites": [["Bi", "2c", "1/3", "2/3", 0.25], ["Fe", "2b", 0, 0, 0], ["Ir", "2d", "2/3", "1/3", 0.25], ["O", "12i", 0.0367, 0.3526, 0.6228]]}}, "values": {"formation_energy_eV_per_atom": -1.028, "energy_above_hull_meV_per_atom": 141, "cohesive_energy_eV_per_atom": 4.49, "band_gap_eV": 0.0, "states_at_fermi_level_per_eV_per_atom": 0.25, "unenhanced_sommerfeld_coefficient_mJ_per_K2_per_mol_of_atoms": 0.58, "density_g_per_cm3": 8.83, "volume_Å3_per_atom": 11.56, "magnetic_order": "ferrimagnetic", "kind_of_order_is_decided_in_this_method": true, "net_moment_μB_per_formula_unit": 1.0, "formation_energy_with_spin_orbit_eV_per_atom": -0.985, "band_gap_with_spin_orbit_eV": 0.0, "states_at_fermi_level_with_spin_orbit_per_eV_per_atom": 0.36, "dimensions_of_bonding": 3, "is_polar": false, "nearest_neighbours_Å": {"Ir–O": 1.96, "Fe–O": 2.07, "Bi–O": 2.19}, "neighbours": {"Bi": "6 O at 2.19 Å [BiO₆ octahedron, angles 79 to 98°]", "Fe": "6 O at 2.07 Å [FeO₆ octahedron, angles 83 to 97°]", "Ir": "6 O at 1.96 Å [IrO₆ octahedron, angles 84 to 93°]", "O": "1 Ir at 1.96 Å, 1 Fe at 2.07 Å and 1 Bi at 2.19 Å"}, "shortest_distances_of_other_pairs_Å": {"Bi–Ir": 3.08, "Bi–Fe": 3.73, "Fe–Ir": 3.73}, "lowest_mixture_of_other_formulas": [{"formula": "Bi3Ir3O11", "space_group": "Pn-3", "share_of_atoms": 0.63, "formation_energy_eV_per_atom": -1.102, "structure_is_from": "the Materials Project"}, {"formula": "FeO2", "space_group": "P4_2/mnm", "share_of_atoms": 0.333, "formation_energy_eV_per_atom": -1.422, "structure_is_from": "our own calculations"}, {"formula": "O2", "space_group": "C2/m", "share_of_atoms": 0.037, "formation_energy_eV_per_atom": -0.028, "structure_is_from": "the Materials Project"}], "energy_above_that_mixture_meV_per_atom": 141}, "notes_on_the_results": {"notes": ["Through its 6 O, Bi shares edges with 3 Ir, and corners with 6 Fe. Through its 6 O, Fe shares corners with 6 Bi and 6 Ir. Through its 6 O, Ir shares edges with 3 Bi, and corners with 6 Fe.", "The formation energy is relative to rhombohedral Bi, ferromagnetic bcc Fe, fcc Ir and O₂ molecules.", "The Ir ions lie on a symmetry axis and, by a rough count from the net moment, may have their d level partly filled. Uniform strains that split it led to no clearly lower state, but no run started from a Jahn–Teller distortion that alternates from ion to ion. So r²SCAN could have missed a gap that needs such a distortion, or an order of the orbitals or charges.", "It has no gap, as the valence and conduction bands overlap, by at least 0.38 eV.", "With spin–orbit coupling it has no gap, as the valence and conduction bands, of both spins together, overlap by at least 0.29 eV. Without it there is none, as they overlap by at least 0.38 eV. The two overlaps come from different k-points, so a change in them needn't all be the coupling's.", "With spin–orbit coupling, Ir's spin density can point many ways within each atom, and r²SCAN has no unique form for that. The run with it takes the locally collinear form, which follows the spin's direction at each point. The gap and Ir's spin can depend strongly on that choice, and on the code. The projected form, which is the DFT code's default and takes only the spin along one axis, tends to give narrower gaps, and the multicollinear form wider ones. None is known to be the most accurate. We haven't tested this form's energies or densities of states against another code."]}, "run_times": {"relaxation_and_ground_state": ["The learned potential PET-OMat, first guess at the structure, which DFT may not use (18 atoms): 8 s on 4 vCPUs (AMD EPYC).", "r²SCAN single point, 5 runs (18 atoms): from 13 s (144 k-points, light settings) to 34 s (144 k-points, spin-polarised, light settings) on 4 vCPUs (Intel Xeon), summing to 1.7 min.", "r²SCAN single point, 17 runs (spin-polarised): from 7 s to 52 s (both of those: 18 atoms, 144 k-points, light settings) on 16 vCPUs, summing to 6.6 min.", "r²SCAN relaxation, 3 runs (18 atoms, 245 k-points, spin-polarised): from 26 s (6 steps) to 49 s (5 steps) on 16 vCPUs (Intel Xeon), summing to 2.0 min.", "r²SCAN single point with band energies, 4 runs (18 atoms, 450 k-points, spin-polarised): from 19 s (bands at 25 k-points) to 48 s (bands at 199 k-points) on 16 vCPUs (Intel Xeon), summing to 2.0 min.", "r²SCAN single point with band energies (18 atoms, 144 k-points, bands at 17 k-points, with the density of states on a finer mesh, spin-polarised): 5.2 min on 4 vCPUs (Intel Xeon).", "r²SCAN+SOC single point with band energies (18 atoms, 144 k-points, bands at 17 k-points, with a search for the band edges over many further k-points, with the density of states on a finer mesh): 39 min on 4 vCPUs (Intel Xeon).", "Together these used 5.9 vCPU-hours."]}}